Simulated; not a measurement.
{"material": "amorphous Sc₂O₃ on monolayer MoSe₂", "family": "amorphous insulators on monolayer channels", "design": {"channel": "MoSe2", "host": "Sc", "guest": null, "share": 0.5, "nitrogen": 0}, "what": "one periodic stack of amorphous Sc₂O₃ and monolayer MoSe₂, with two interfaces", "formula": "Mo12Sc50H8O79Se24", "method": "A stack is periodic, with one perfect trigonal prismatic sheet of 12 formula units between the two faces of a film of the insulator. The film was melted and quenched alone by the learned potential PET-MAD, with every mass set to 25 u, and four hydrogens on each face, which extra anions balance (two H₂O in an oxide). Restraints kept it within 21 Å, the anions apart, and each hydrogen on an anion near its face. That potential, with D3's dispersion, laid the sheet on the film and set the stack's height. Then r²SCAN+rVV10 relaxed its atoms for up to about eight steps at Γ, and r²SCAN at one other k-point lined up the sheet and the film's middle by the potentials at their atoms. The insulator's edges are medians over 6 cells of the glass alone, which PET-MAD quenched and r²SCAN relaxed. They are from PBE0 with 1/ε∞ of exact exchange, in one snapshot of PET-MAD's zero-point and 300 K vibrations. The sheet is cut from the 2H crystal, as r²SCAN+rVV10 relaxes that. Its edges are the free sheet's in HSE06, each moved as spin–orbit coupling moves r²SCAN's. The code is our DFT code, but for the crystal, the spin–orbit shifts and the glass's ε∞, which are VASP's.", "check_against_measurements": {"summary": "This method failed its check, against 20 barriers for holes by photoemission on MoS₂ and WS₂ of one or more layers. A change of insulator was 1.31 eV off (root mean square), where 0.5 was allowed and predicting no change gives 1.28. The values were 1.0 eV off, and the worst, one each of TiO₂ and ZnO, 2.5 eV. Three changes of channel on silica were 0.95 eV off, against 0.57. Six conduction edges by internal photoemission were from 0.4 eV too low to 1.4 eV too high. These figures are from before hydrogen was tethered to the anions in the melt. The channel's gap, which the barrier for electrons subtracts, is unchecked, as are the density, the permittivity and the bonds.", "properties": {}}, "caveats": ["The barriers rest on the dipoles of the film's faces, which the potential and the assumed amount of hydrogen set, and the standard errors leave that out. The potential feels no long-range field, and nothing keeps a film unpolarised. So a stack's barriers are for the film's middle, between faces whose own can differ by 2 eV. An insulator that is grown on a sheet may meet it quite differently, and its screening of the sheet's gap isn't included.", "A stack has a gap if r²SCAN gives it over 0.3 eV at its one k-point. The others are averaged in, and the mean is unsound if they are the majority.", "By our own rule, a cell is partly crystallised if its cations' strongest Bragg peak is over half a perfect crystal's. Glassy ones have 0.15 to 0.4 of it, and some lie between.", "The hybrid's gaps of these glasses can miss those of real films by about 2 eV either way. Silica's is 9.9 eV against a measured 8.9 (Afanas'ev and Stesmans, 2000).", "The quick quench leaves defects in some films, such as molecules of water, or silicon with under four anions."], "this_stack": {"electron_barrier_ev": 2.089, "hole_barrier_ev": 1.889, "r2scan_gap_at_one_k_point_ev": 2.001}, "mean_of_all_stacks": {"electron_barrier_ev": 2.256, "hole_barrier_ev": 1.722, "percent_with_a_gap": 100.0}, "partly_crystallised": false, "strongest_bragg_peak_of_the_cations": 0.25, "closest_pair_across_without_hydrogen": {"atoms": "Se–O", "angstrom": 3.11}, "hydrogens_on_no_anion": 0, "quench_ps": 14.1, "structure_from_learned_potential": {"lattice_angstrom": [[11.46, 0.0, 0.0], [-5.73, 9.924, 0.0], [0.0, 0.0, 23.161]], "sites_fractional": [["Mo", 0.1618, 0.673, 0.0556], ["Se", 0.8271, 0.3411, 0.9839], ["Se", 0.8286, 0.3394, 0.1263], ["Mo", 0.3299, 0.0073, 0.0552], ["Se", 0.9952, 0.6725, 0.9843], ["Se", 0.9967, 0.6751, 0.1275], ["Mo", 0.1627, 0.1741, 0.0533], ["Se", 0.8304, 0.8399, 0.9845], ["Se", 0.8301, 0.8422, 0.1268], ["Mo", 0.3281, 0.5062, 0.0554], ["Se", 0.9939, 0.1727, 0.9816], ["Se", 0.9925, 0.1721, 0.1226], ["Mo", 0.4949, 0.8401, 0.0556], ["Se", 0.1629, 0.5076, 0.9833], ["Se", 0.1605, 0.505, 0.1265], ["Mo", 0.4955, 0.3401, 0.0563], ["Se", 0.1633, 0.0065, 0.9827], ["Se", 0.1634, 0.0095, 0.125], ["Mo", 0.6628, 0.674, 0.0565], ["Se", 0.3307, 0.3415, 0.9834], ["Se", 0.3267, 0.339, 0.1264], ["Mo", 0.8262, 0.0055, 0.0538], ["Se", 0.4957, 0.6728, 0.9847], ["Se", 0.4943, 0.6729, 0.1273], ["Mo", 0.6612, 0.1729, 0.0554], ["Se", 0.3282, 0.8394, 0.9842], ["Se", 0.3281, 0.8398, 0.127], ["Mo", 0.8293, 0.5076, 0.0567], ["Se", 0.4958, 0.1749, 0.9842], ["Se", 0.4952, 0.1728, 0.1276], ["Mo", 0.9967, 0.8404, 0.0553], ["Se", 0.6633, 0.5076, 0.986], ["Se", 0.6614, 0.507, 0.1287], ["Mo", 0.9947, 0.3409, 0.0538], ["Se", 0.6594, 0.0063, 0.9831], ["Se", 0.662, 0.0063, 0.1268], ["O", 0.6353, 0.6605, 0.6561], ["Sc", 0.3907, 0.5581, 0.4908], ["O", 0.2152, 0.9664, 0.763], ["O", 0.4039, 0.7286, 0.6294], ["O", 0.6735, 0.1858, 0.7572], ["O", 0.2879, 0.4569, 0.6886], ["O", 0.4931, 0.9323, 0.7446], ["Sc", 0.7331, 0.7926, 0.4948], ["Sc", 0.4975, 0.3284, 0.3145], ["Sc", 0.6144, 0.0881, 0.6817], ["O", 0.1784, 0.1859, 0.726], ["Sc", 0.5996, 0.5839, 0.802], ["Sc", 0.4416, 0.7349, 0.7747], ["O", 0.0593, 0.4636, 0.3506], ["O", 0.8303, 0.2058, 0.3933], ["Sc", 0.766, 0.0802, 0.4685], ["O", 0.9517, 0.3453, 0.2582], ["O", 0.2805, 0.4169, 0.5652], ["O", 0.0879, 0.9363, 0.2556], ["Sc", 0.651, 0.3368, 0.799], ["Sc", 0.3476, 0.013, 0.3612], ["O", 0.8713, 0.3237, 0.5713], ["O", 0.2765, 0.5453, 0.2873], ["O", 0.6856, 0.953, 0.6504], ["Sc", 0.6693, 0.2722, 0.5533], ["Sc", 0.1956, 0.1241, 0.2932], ["Sc", 0.0231, 0.3372, 0.4181], ["Sc", 0.9959, 0.7833, 0.5983], ["O", 0.6661, 0.3146, 0.6413], ["O", 0.4258, 0.0666, 0.6684], ["O", 0.8628, 0.5947, 0.6372], ["O", 0.5269, 0.6693, 0.4301], ["Sc", 0.832, 0.1326, 0.6061], ["O", 0.6602, 0.1847, 0.4749], ["O", 0.8481, 0.231, 0.6812], ["O", 0.5243, 0.0226, 0.3822], ["O", 0.9161, 0.8183, 0.7854], ["Sc", 0.1371, 0.5182, 0.7155], ["O", 0.7153, 0.4587, 0.517], ["Sc", 0.1254, 0.3561, 0.2955], ["O", 0.1155, 0.9628, 0.557], ["Sc", 0.754, 0.8451, 0.6882], ["Sc", 0.6173, 0.4612, 0.4328], ["O", 0.2511, 0.4366, 0.4223], ["O", 0.7224, 0.5289, 0.7609], ["Sc", 0.8933, 0.6589, 0.7283], ["Sc", 0.25, 0.3552, 0.7798], ["Sc", 0.5526, 0.8733, 0.5759], ["O", 0.5026, 0.4228, 0.607], ["Sc", 0.8904, 0.4481, 0.3187], ["O", 0.3729, 0.8961, 0.5582], ["O", 0.5785, 0.5207, 0.3495], ["O", 0.5522, 0.6855, 0.5472], ["O", 0.0013, 0.6307, 0.2937], ["O", 0.3219, 0.3358, 0.3243], ["Sc", 0.3008, 0.8855, 0.7175], ["Sc", 0.1917, 0.2739, 0.6508], ["O", 0.0945, 0.513, 0.6241], ["O", 0.2914, 0.9251, 0.4466], ["Sc", 0.0453, 0.9815, 0.7368], ["O", 0.9596, 0.9411, 0.4633], ["O", 0.8308, 0.3475, 0.8276], ["O", 0.7474, 0.9218, 0.4127], ["Sc", 0.9494, 0.0071, 0.3858], ["O", 0.8859, 0.8449, 0.3368], ["O", 0.1579, 0.0224, 0.372], ["Sc", 0.0264, 0.0827, 0.5287], ["O", 0.0763, 0.3608, 0.7713], ["O", 0.4102, 0.5489, 0.7968], ["O", 0.4506, 0.1654, 0.5413], ["Sc", 0.6983, 0.5707, 0.5946], ["O", 0.0709, 0.7195, 0.5248], ["O", 0.4745, 0.2983, 0.7486], ["Sc", 0.1977, 0.6553, 0.3181], ["O", 0.3728, 0.1379, 0.2891], ["O", 0.4911, 0.2565, 0.393], ["Sc", 0.1101, 0.8976, 0.4709], ["O", 0.7653, 0.06, 0.832], ["O", 0.0387, 0.7267, 0.4148], ["Sc", 0.0748, 0.4055, 0.5479], ["O", 0.6423, 0.7787, 0.7629], ["O", 0.124, 0.2173, 0.2401], ["O", 0.2608, 0.6984, 0.7452], ["Sc", 0.5263, 0.8429, 0.3965], ["O", 0.9802, 0.2195, 0.4887], ["Sc", 0.4668, 0.0213, 0.4897], ["O", 0.8019, 0.9848, 0.5389], ["O", 0.4413, 0.4082, 0.4714], ["O", 0.563, 0.9132, 0.4844], ["Sc", 0.7966, 0.9032, 0.8151], ["O", 0.2407, 0.8471, 0.3183], ["Sc", 0.8725, 0.2166, 0.7715], ["O", 0.0736, 0.208, 0.364], ["Sc", 0.3016, 0.0139, 0.5968], ["O", 0.1829, 0.827, 0.6426], ["O", 0.7837, 0.4397, 0.3973], ["O", 0.2649, 0.2443, 0.8394], ["Sc", 0.5797, 0.038, 0.8201], ["O", 0.2083, 0.1719, 0.487], ["O", 0.7571, 0.659, 0.4399], ["O", 0.635, 0.0861, 0.5841], ["O", 0.0318, 0.1985, 0.5992], ["Sc", 0.4396, 0.5705, 0.6266], ["O", 0.2552, 0.6159, 0.5197], ["Sc", 0.6983, 0.726, 0.3658], ["Sc", 0.367, 0.2929, 0.5431], ["O", 0.473, 0.8351, 0.8507], ["Sc", 0.1864, 0.6848, 0.4559], ["O", 0.6783, 0.307, 0.2973], ["O", 0.8895, 0.0218, 0.7442], ["O", 0.5845, 0.4343, 0.8567], ["O", 0.4997, 0.1523, 0.8395], ["O", 0.3153, 0.6994, 0.391], ["Sc", 0.2714, 0.2743, 0.414], ["Sc", 0.8948, 0.574, 0.4684], ["O", 0.9415, 0.8506, 0.6718], ["Sc", 0.043, 0.808, 0.3284], ["O", 0.8279, 0.7408, 0.5531], ["Sc", 0.8775, 0.4204, 0.6502], ["O", 0.9679, 0.53, 0.7235], ["O", 0.2927, 0.1858, 0.6211], ["Sc", 0.667, 0.2248, 0.3903], ["O", 0.6875, 0.726, 0.8663], ["Sc", 0.3401, 0.1496, 0.801], ["Sc", 0.4807, 0.2745, 0.6658], ["Sc", 0.2368, 0.7088, 0.5921], ["O", 0.0199, 0.4849, 0.4706], ["Sc", 0.4047, 0.5602, 0.3523], ["O", 0.5519, 0.7491, 0.3278], ["H", 0.0538, 0.1669, 0.2123], ["H", 0.921, 0.3209, 0.2189], ["H", 0.1457, 0.9219, 0.2299], ["H", 0.6627, 0.2448, 0.2662], ["H", 0.7197, 0.6945, 0.8975], ["H", 0.4836, 0.7956, 0.8857], ["H", 0.5011, 0.3797, 0.8784], ["H", 0.9052, 0.4211, 0.8479]]}, "structure_after_r2scan": {"lattice_angstrom": [[11.46, 0.0, 0.0], [-5.73, 9.924, 0.0], [0.0, 0.0, 23.161]], "sites_fractional": [["Mo", 0.0708, 0.7081, 0.0516], ["Se", 0.737, 0.375, 0.9799], ["Se", 0.7368, 0.3744, 0.1238], ["Mo", 0.2371, 0.0413, 0.0509], ["Se", 0.9036, 0.7069, 0.9804], ["Se", 0.904, 0.7086, 0.1235], ["Mo", 0.0709, 0.2085, 0.0507], ["Se", 0.7358, 0.8761, 0.9806], ["Se", 0.738, 0.8756, 0.1241], ["Mo", 0.2364, 0.5408, 0.0516], ["Se", 0.9029, 0.2085, 0.9796], ["Se", 0.9048, 0.2084, 0.1228], ["Mo", 0.404, 0.8751, 0.0517], ["Se", 0.0699, 0.541, 0.9797], ["Se", 0.0707, 0.542, 0.1237], ["Mo", 0.4026, 0.3745, 0.0517], ["Se", 0.0698, 0.0409, 0.9786], ["Se", 0.0696, 0.0404, 0.1217], ["Mo", 0.5707, 0.7085, 0.0529], ["Se", 0.2371, 0.375, 0.979], ["Se", 0.2363, 0.3751, 0.123], ["Mo", 0.737, 0.0419, 0.0521], ["Se", 0.4042, 0.7074, 0.9811], ["Se", 0.4026, 0.7077, 0.124], ["Mo", 0.5703, 0.2084, 0.0516], ["Se", 0.2377, 0.8746, 0.9794], ["Se", 0.2373, 0.8751, 0.123], ["Mo", 0.7363, 0.5407, 0.0521], ["Se", 0.4042, 0.2087, 0.9795], ["Se", 0.4027, 0.2078, 0.1233], ["Mo", 0.9028, 0.8744, 0.0512], ["Se", 0.5691, 0.5419, 0.981], ["Se", 0.5695, 0.5404, 0.1243], ["Mo", 0.9037, 0.3753, 0.0518], ["Se", 0.5711, 0.0419, 0.9798], ["Se", 0.57, 0.0419, 0.1237], ["O", 0.6599, 0.6516, 0.6577], ["Sc", 0.4145, 0.5485, 0.4917], ["O", 0.241, 0.9578, 0.7643], ["O", 0.429, 0.7188, 0.63], ["O", 0.6983, 0.179, 0.759], ["O", 0.3122, 0.4475, 0.6901], ["O", 0.5195, 0.9256, 0.7448], ["Sc", 0.757, 0.7836, 0.4951], ["Sc", 0.519, 0.3191, 0.3157], ["Sc", 0.6395, 0.0818, 0.6832], ["O", 0.2091, 0.1795, 0.7295], ["Sc", 0.629, 0.5792, 0.8052], ["Sc", 0.4694, 0.7283, 0.7741], ["O", 0.0815, 0.4545, 0.3513], ["O", 0.8534, 0.1956, 0.3944], ["Sc", 0.7898, 0.0713, 0.4693], ["O", 0.9693, 0.3325, 0.2604], ["O", 0.3053, 0.408, 0.5669], ["O", 0.1153, 0.931, 0.2546], ["Sc", 0.6764, 0.3297, 0.8019], ["Sc", 0.3691, 0.0037, 0.362], ["O", 0.8947, 0.3136, 0.5721], ["O", 0.2967, 0.5343, 0.2878], ["O", 0.7104, 0.9449, 0.6517], ["Sc", 0.6926, 0.262, 0.5545], ["Sc", 0.2167, 0.117, 0.2945], ["Sc", 0.0485, 0.3277, 0.4188], ["Sc", 0.02, 0.773, 0.599], ["O", 0.6893, 0.3012, 0.6431], ["O", 0.4494, 0.0575, 0.6693], ["O", 0.8847, 0.5843, 0.6379], ["O", 0.5501, 0.6599, 0.4308], ["Sc", 0.8562, 0.1242, 0.6074], ["O", 0.6831, 0.1742, 0.4759], ["O", 0.8727, 0.2227, 0.6825], ["O", 0.5464, 0.0128, 0.3833], ["O", 0.9424, 0.8108, 0.7847], ["Sc", 0.1609, 0.5094, 0.7167], ["O", 0.7387, 0.4494, 0.5175], ["Sc", 0.1448, 0.3451, 0.2956], ["O", 0.1395, 0.9528, 0.5574], ["Sc", 0.78, 0.8372, 0.6891], ["Sc", 0.6417, 0.4513, 0.4346], ["O", 0.2745, 0.4263, 0.4231], ["O", 0.7488, 0.5224, 0.7639], ["Sc", 0.9174, 0.65, 0.7285], ["Sc", 0.2774, 0.3509, 0.782], ["Sc", 0.5782, 0.8642, 0.5769], ["O", 0.5269, 0.413, 0.608], ["Sc", 0.9114, 0.4376, 0.3197], ["O", 0.3969, 0.8861, 0.5594], ["O", 0.6002, 0.5103, 0.3509], ["O", 0.5776, 0.6737, 0.5482], ["O", 0.0226, 0.6203, 0.2942], ["O", 0.3435, 0.3268, 0.3247], ["Sc", 0.3263, 0.8774, 0.7186], ["Sc", 0.2146, 0.2639, 0.6533], ["O", 0.1181, 0.5024, 0.6252], ["O", 0.314, 0.9152, 0.4477], ["Sc", 0.0721, 0.9726, 0.7371], ["O", 0.9825, 0.9313, 0.4641], ["O", 0.8574, 0.3401, 0.8298], ["O", 0.7702, 0.9112, 0.4136], ["Sc", 0.9716, 0.9979, 0.3866], ["O", 0.9103, 0.8365, 0.3375], ["O", 0.1816, 0.0145, 0.3731], ["Sc", 0.049, 0.0713, 0.5301], ["O", 0.1014, 0.3526, 0.7727], ["O", 0.4398, 0.5442, 0.7973], ["O", 0.474, 0.1557, 0.5426], ["Sc", 0.7215, 0.564, 0.5949], ["O", 0.0937, 0.7091, 0.5251], ["O", 0.5026, 0.2901, 0.7499], ["Sc", 0.2193, 0.6453, 0.3184], ["O", 0.3933, 0.129, 0.2907], ["O", 0.5114, 0.2465, 0.3943], ["Sc", 0.1324, 0.8868, 0.4715], ["O", 0.7894, 0.052, 0.8324], ["O", 0.0625, 0.7163, 0.4147], ["Sc", 0.099, 0.3962, 0.549], ["O", 0.6702, 0.7719, 0.7642], ["O", 0.1404, 0.2056, 0.2392], ["O", 0.288, 0.69, 0.745], ["Sc", 0.5487, 0.8327, 0.3971], ["O", 0.0037, 0.209, 0.4892], ["Sc", 0.4895, 0.0105, 0.4911], ["O", 0.825, 0.9752, 0.5402], ["O", 0.4643, 0.3981, 0.4726], ["O", 0.587, 0.9026, 0.4854], ["Sc", 0.8246, 0.8982, 0.8152], ["O", 0.2631, 0.8381, 0.3187], ["Sc", 0.8972, 0.2087, 0.7729], ["O", 0.0959, 0.1983, 0.3633], ["Sc", 0.3255, 0.0047, 0.5979], ["O", 0.2067, 0.8173, 0.6435], ["O", 0.806, 0.4292, 0.3985], ["O", 0.3017, 0.2465, 0.8425], ["Sc", 0.6037, 0.0307, 0.8212], ["O", 0.2308, 0.1634, 0.4883], ["O", 0.7803, 0.6494, 0.4403], ["O", 0.6585, 0.0766, 0.5847], ["O", 0.0563, 0.1891, 0.6003], ["Sc", 0.4632, 0.5594, 0.628], ["O", 0.2782, 0.6058, 0.5206], ["Sc", 0.721, 0.7154, 0.366], ["Sc", 0.3901, 0.2835, 0.5447], ["O", 0.4983, 0.8276, 0.8499], ["Sc", 0.2099, 0.6755, 0.4567], ["O", 0.6982, 0.296, 0.2994], ["O", 0.9175, 0.0157, 0.7445], ["O", 0.605, 0.4252, 0.8593], ["O", 0.5241, 0.1455, 0.8412], ["O", 0.3385, 0.6896, 0.3914], ["Sc", 0.2984, 0.2644, 0.4156], ["Sc", 0.9192, 0.564, 0.4689], ["O", 0.967, 0.8428, 0.672], ["Sc", 0.0658, 0.7988, 0.3276], ["O", 0.8534, 0.7329, 0.5534], ["Sc", 0.9012, 0.4107, 0.6513], ["O", 0.9921, 0.5219, 0.7245], ["O", 0.3149, 0.1758, 0.6224], ["Sc", 0.6894, 0.2136, 0.3911], ["O", 0.7278, 0.724, 0.8681], ["Sc", 0.3653, 0.1429, 0.8018], ["Sc", 0.5046, 0.2646, 0.6671], ["Sc", 0.2617, 0.6994, 0.5933], ["O", 0.044, 0.4751, 0.4713], ["Sc", 0.4265, 0.5495, 0.3527], ["O", 0.5744, 0.7387, 0.3284], ["H", 0.0687, 0.146, 0.2138], ["H", 0.9289, 0.2873, 0.2246], ["H", 0.1777, 0.918, 0.2313], ["H", 0.6814, 0.2326, 0.2687], ["H", 0.7786, 0.6991, 0.8936], ["H", 0.508, 0.7895, 0.8854], ["H", 0.5129, 0.3684, 0.8727], ["H", 0.9334, 0.4149, 0.8479]]}, "definitions": "The barrier for holes is the channel's valence edge less the insulator's, and that for electrons is the insulator's conduction edge less the channel's. By our own rule, the glass's valence edge passes over one filled level for every 20 anions, which in oxides usually puts it 0.2 to 0.7 eV under the highest, and with nitrogen can put it further. Its conduction edge passes over up to as many empty levels that are spread over fewer than ten atoms.", "run_times": ["r²SCAN and HSE06 on the channel in our DFT code, 2 runs (3 to 12 atoms): 10 to 58 s each on 16 vCPUs (AMD EPYC).", "melt, quench and vibrations of the glass with PET-MAD, 6 runs (105 atoms): 959 to 2,937 s each on 4 vCPUs (AMD EPYC, Intel Xeon).", "r²SCAN relaxation of the glass in our DFT code, 6 runs (105 atoms): 75 to 466 s each on 16 vCPUs (AMD EPYC, Intel Xeon).", "levels of the glass in our DFT code, once with HSE06 and twice with dielectric-dependent PBE0, 6 runs (105 atoms): 253 to 497 s each on 16 vCPUs (AMD EPYC).", "melt and quench of the film with PET-MAD, 16 runs (137 atoms): 1,564 to 3,142 s each on 4 vCPUs (AMD EPYC).", "relaxation of the sheet on the film with PET-MAD and D3, 16 runs (173 atoms): 269 to 439 s each on 4 vCPUs (AMD EPYC, Intel Xeon).", "r²SCAN+rVV10 relaxation of the stack in our DFT code, 16 runs (173 atoms): 77 to 180 s each on 16 vCPUs (AMD EPYC, Intel Xeon)."]}